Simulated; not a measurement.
{"series": "Exchange of NMe2 in Si(NMe2)4 with a co-reactant, in the gas", "what_changes": "the co-reactant", "about": "These values are gathered from the members' own records, and the series may have further members that aren't given here. A pair of members is compared in the methods that have both. The methods disagree on it if two put it in opposite orders, each by more than any stated margin, and it's otherwise too close to tell if one is within that margin. Signs are counted likewise. A percentage is null where the mean size is within the margin. Agreement between methods doesn't show that they're right.", "quantities": [{"quantity": "the reaction's enthalpy at 298 K, in kJ/mol", "methods_and_checks": ["Single points, in Gaussian bases, on PBE0-D3(BJ) structures, with shared vibrational and spin–orbit terms. CCSD(T) is in a triple-zeta basis, with MP2's correction to quadruple zeta. A member may never have been made. The check that follows covers only the members that are marked as within it. On 30 measured exchange enthalpies (nearly all the mean, per ligand, of replacing all of a centre's halides, methyls or hydrides with HF or water), ωB97M-V is off by a mean of 5 kJ/mol (11%), and passes the marks that were set beforehand."], "members": [{"member": "HF, which leaves F on the centre and gives H–NMe2", "ωB97M-V": -90.3, "PBE0-D3(BJ)": -86.7, "r²SCAN-D4": -97.4, "ωB97M(2)": -89.6, "CCSD(T)": -89.3}, {"member": "NH3, which leaves NH2 on the centre and gives H–NMe2", "ωB97M-V": 8.6, "PBE0-D3(BJ)": 7.1, "r²SCAN-D4": 6.3, "ωB97M(2)": 8.4, "CCSD(T)": 9.1}, {"member": "H2O, which leaves OH on the centre and gives H–NMe2", "ωB97M-V": -39.9, "PBE0-D3(BJ)": -38.4, "r²SCAN-D4": -44.9, "ωB97M(2)": -40.3, "CCSD(T)": -40.0}, {"member": "H2S, which leaves SH on the centre and gives H–NMe2", "ωB97M-V": 7.0, "PBE0-D3(BJ)": -3.0, "r²SCAN-D4": 1.0, "ωB97M(2)": 4.8, "CCSD(T)": 6.8}], "agreement": {"margin": 4.0, "all methods": {"on_each_member's_sign": {"agree": 3, "disagree": 0, "too_close_to_tell": 1}, "on_each_pair's_order": {"agree": 5, "disagree": 0, "too_close_to_tell": 1}}, "PBE0-D3(BJ) against ωB97M-V": {"on_each_member's_sign": {"agree": 3, "disagree": 0, "too_close_to_tell": 1}, "on_each_pair's_order": {"agree": 5, "disagree": 0, "too_close_to_tell": 1}, "mean_difference": -1.6, "mean_absolute_difference_as_percent_of_the_mean_size": 11.4, "mean_absolute_difference_in_changes_between_members_as_percent_of_their_mean_size": 12.7}, "r²SCAN-D4 against ωB97M-V": {"on_each_member's_sign": {"agree": 3, "disagree": 0, "too_close_to_tell": 1}, "on_each_pair's_order": {"agree": 5, "disagree": 0, "too_close_to_tell": 1}, "mean_difference": -5.1, "mean_absolute_difference_as_percent_of_the_mean_size": 14.0, "mean_absolute_difference_in_changes_between_members_as_percent_of_their_mean_size": 4.5}, "ωB97M(2) against ωB97M-V": {"on_each_member's_sign": {"agree": 4, "disagree": 0}, "on_each_pair's_order": {"agree": 5, "disagree": 0, "too_close_to_tell": 1}, "mean_difference": -0.525, "mean_absolute_difference_as_percent_of_the_mean_size": 2.4, "mean_absolute_difference_in_changes_between_members_as_percent_of_their_mean_size": 2.6}, "CCSD(T) against ωB97M-V": {"on_each_member's_sign": {"agree": 4, "disagree": 0}, "on_each_pair's_order": {"agree": 5, "disagree": 0, "too_close_to_tell": 1}, "mean_difference": 0.3, "mean_absolute_difference_as_percent_of_the_mean_size": 1.2, "mean_absolute_difference_in_changes_between_members_as_percent_of_their_mean_size": 1.2}}}, {"quantity": "the saddle point's enthalpy over the separate reactants at 298 K, in kJ/mol", "methods_and_checks": ["Single points, in Gaussian bases, on PBE0-D3(BJ) structures, with shared vibrational and spin–orbit terms. CCSD(T) is in a triple-zeta basis, with MP2's correction to quadruple zeta. A member may never have been made. The check that follows covers only the members that are marked as within it. A check on 9 measured activation energies (of β-hydride elimination from alkyls of B, Al and Ga, and of the decay of SiH4, Si2H6 and GeH4) missed its marks, as only 5 gave a saddle in PBE0. With ωB97M-V added for such saddles, 9 of the same cases give one, and ωB97M-V is off by a mean of 10 kJ/mol (6.3%), and most on Si2H6, whose saddle lies under its products. Its changes between like molecules are 83% off, and too few are clear for a verdict. Any complex of the two reactants isn't calculated here. Where a Lewis acid meets a base such as NH3 or H2O, the barrier from their complex can be higher by 100 kJ/mol or more."], "members": [{"member": "HF, which leaves F on the centre and gives H–NMe2", "ωB97M-V": 29.3, "PBE0-D3(BJ)": 33.3, "r²SCAN-D4": 22.3, "ωB97M(2)": 30.5, "CCSD(T)": 35.8}, {"member": "NH3, which leaves NH2 on the centre and gives H–NMe2", "ωB97M-V": 153.0, "PBE0-D3(BJ)": 142.3, "r²SCAN-D4": 139.3, "ωB97M(2)": 153.7, "CCSD(T)": 152.9}, {"member": "H2O, which leaves OH on the centre and gives H–NMe2", "ωB97M-V": 100.0, "PBE0-D3(BJ)": 96.3, "r²SCAN-D4": 88.4, "ωB97M(2)": 101.0, "CCSD(T)": 102.3}], "agreement": {"margin": 4.0, "all methods": {"on_each_member's_sign": {"agree": 3, "disagree": 0}, "on_each_pair's_order": {"agree": 3, "disagree": 0}}, "PBE0-D3(BJ) against ωB97M-V": {"on_each_member's_sign": {"agree": 3, "disagree": 0}, "on_each_pair's_order": {"agree": 3, "disagree": 0}, "mean_difference": -3.47, "mean_absolute_difference_as_percent_of_the_mean_size": 6.5, "mean_absolute_difference_in_changes_between_members_as_percent_of_their_mean_size": 11.9}, "r²SCAN-D4 against ωB97M-V": {"on_each_member's_sign": {"agree": 3, "disagree": 0}, "on_each_pair's_order": {"agree": 3, "disagree": 0}, "mean_difference": -10.8, "mean_absolute_difference_as_percent_of_the_mean_size": 11.4, "mean_absolute_difference_in_changes_between_members_as_percent_of_their_mean_size": 5.4}, "ωB97M(2) against ωB97M-V": {"on_each_member's_sign": {"agree": 3, "disagree": 0}, "on_each_pair's_order": {"agree": 3, "disagree": 0}, "mean_difference": 0.967, "mean_absolute_difference_as_percent_of_the_mean_size": 1.0, "mean_absolute_difference_in_changes_between_members_as_percent_of_their_mean_size": 0.4}, "CCSD(T) against ωB97M-V": {"on_each_member's_sign": {"agree": 3, "disagree": 0}, "on_each_pair's_order": {"agree": 3, "disagree": 0}, "mean_difference": 2.9, "mean_absolute_difference_as_percent_of_the_mean_size": 3.2, "mean_absolute_difference_in_changes_between_members_as_percent_of_their_mean_size": 5.3}}}]}